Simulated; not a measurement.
{"series": "The residual resistivity of Mo (bcc) with Zr on sites of Mo", "what_changes": "their number", "about": "These values are gathered from the members' own records, and the series may have further members that aren't given here. A pair of members is compared in the methods that have both. The methods disagree on it if two put it in opposite orders, each by more than any stated margin, and it's otherwise too close to tell if one is within that margin. Signs are counted likewise. A percentage is null where the mean size is within the margin. Agreement between methods doesn't show that they're right.", "quantities": [{"quantity": "the residual resistivity, in µΩ·cm", "methods_and_checks": ["The Kubo–Greenwood formula on plane-wave DFT in VASP, with our own extrapolation from an added scattering rate η to none, in three random supercells of about 200 sites, with their atoms at rest after relaxations by a learned potential and then PBEsol. The cells' scatter leaves a value unsure by several per cent or more, in all the methods alike, so close members' order is unsure. We didn't calculate whether a crystal would hold so much disorder. We compared about 680 of our results with about 3 defects for each 100 sites, in PBEsol, with the dilute limit by another method and program, which they needn't match exactly. In hosts with ample carriers, about 530 defects with no spin gave a median of 0.99 times that limit, with four fifths between 0.78 and 1.22 times, and all between 0.3 and 2.5. Another 70 weak scatterers, whose limit is under 5 µΩ·cm, gave 0.8 to 2.3 times, and 34 that were run with spin 0.2 to 1.9. In semimetals and other hosts with few carriers, 46 gave 0.1 to 3.3 times. That leaves out the cases that we call unresolved and ten whose guests lay in another place, and no larger amount was compared. The functionals share these errors, so their spread is no bound on them. This method narrowly passed its lab check on crystals. r²SCAN (or PBEsol, for three with moments) was off by a factor of 1.32 on average, where our limit for passing is 1.35, against the measured residual resistivities of 21 crystals with 2 to 26% of vacancies or solutes. It gave 0.6 to 1.3 times the measured value, but 3.5 times for one nitride whose perfect crystal is unstable. It put in the right order all ten pairs that differ only in amount, and whose measured values differ by over 20%. None had interstitials or exchanged atoms, and none was of NiAl, TiN, Ru, Mo, Rh or Ir."], "members": [{"member": "3.0 for each 100 of all its sites", "r²SCAN": 4.1, "PBEsol": 3.8, "LDA": 3.6}, {"member": "6.0 for each 100 of all its sites", "r²SCAN": 6.4, "PBEsol": 6.1, "LDA": 6.0}, {"member": "12.0 for each 100 of all its sites", "r²SCAN": 12.0, "PBEsol": 11.3, "LDA": 11.1}], "agreement": {"margin": 2.0, "all methods": {"on_each_member's_sign": {"agree": 3, "disagree": 0}, "on_each_pair's_order": {"agree": 3, "disagree": 0}}, "PBEsol against r²SCAN": {"on_each_member's_sign": {"agree": 3, "disagree": 0}, "on_each_pair's_order": {"agree": 3, "disagree": 0}, "mean_difference": -0.433, "mean_absolute_difference_as_percent_of_the_mean_size": 5.8, "mean_absolute_difference_in_changes_between_members_as_percent_of_their_mean_size": 5.1}, "LDA against r²SCAN": {"on_each_member's_sign": {"agree": 3, "disagree": 0}, "on_each_pair's_order": {"agree": 3, "disagree": 0}, "mean_difference": -0.6, "mean_absolute_difference_as_percent_of_the_mean_size": 8.0, "mean_absolute_difference_in_changes_between_members_as_percent_of_their_mean_size": 6.3}}}]}